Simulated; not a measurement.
{"formula": "YScZn2Sn2", "space_group": "P6_3/mmc", "property": "electric field gradients and quadrupole couplings", "method": {"name": "r²SCAN", "program": "dft", "known_error": "In our tests on 74 crystals, 83 quadrupole couplings of various elements lay typically 10% from the measured ones, and within 25% four times in five, though small ones can be far off."}, "notes": ["The gradients are for atoms at rest. Vzz is the tensor's principal value of largest size. A coupling is the size of eQVzz/h, for the isotope's tabulated quadrupole moment Q (Stone, IAEA, INDC(NDS)-0833, 2021).", "Spin–orbit coupling is left out, which can move the gradients at and beside Sn. In our tests it moved some heavy elements' by next to nothing, and Bi's in Bi₂Se₃ by over half."], "caution": "Some of these results are doubtful; see the notes after them.", "structure": {"cell": {"a": 4.387, "c": 15.775}, "sites": [["Y", "2a", 0, 0, 0], ["Sc", "2b", 0, 0, 0.25], ["Zn", "4f", "1/3", "2/3", 0.1672], ["Sn", "4f", "1/3", "2/3", 0.6179]], "relaxed_in": "r²SCAN", "starting_structure": "a calculated one from the Open Quantum Materials Database"}, "values": {"sites": {"Y": {"Vzz_1e21_V_per_m2": 0.36, "asymmetry": 0.0}, "Sc": {"Vzz_1e21_V_per_m2": 0.13, "asymmetry": 0.0, "Vzz_axis": "along c", "isotope": "45Sc", "quadrupole_coupling_size_MHz": 0.682, "highest_NQR_line_MHz": 0.146}, "Zn": {"Vzz_1e21_V_per_m2": 0.75, "asymmetry": 0.0, "isotope": "67Zn", "quadrupole_coupling_size_MHz": 2.22, "highest_NQR_line_MHz": 0.666}, "Sn": {"Vzz_1e21_V_per_m2": -2.66, "asymmetry": 0.0}}}, "ground_state": {"method": "r²SCAN", "program": "dft", "energy_above_hull_meV_per_atom": 0, "magnetic_order": "none"}, "notes_on_the_results": {"notes": ["At Sc, a coarser mesh of k-points changes the gradient by 14%.", "At Y, Zn and Sn, a coarser mesh of k-points may change the gradient by up to a quarter, or by 0.04 × 10²¹ V/m² where it is small."]}, "run_times": {"this_property": ["r²SCAN single point with electric field gradients (12 atoms, 900 k-points): 12 s on 16 vCPUs (AMD EPYC).", "r²SCAN single point with electric field gradients (12 atoms, 484 k-points): 22 s on 4 vCPUs (AMD EPYC).", "Together these used 4.7 vCPU-minutes."]}}